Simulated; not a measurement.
{"formula": "Sr3Ca3Au4", "space_group": "Amm2", "property": "electric field gradients and quadrupole couplings", "method": {"name": "r²SCAN", "program": "dft", "known_error": "These runs use's own PAW data, which differ from the ground state's."}, "notes": ["The gradients are for atoms at rest. Vzz is the tensor's principal value of largest size. A coupling is the size of eQVzz/h, for the isotope's tabulated quadrupole moment Q (Stone, IAEA, INDC(NDS)-0833, 2021). A site's number counts its element's sites in the structure's order.", "Spin–orbit coupling is left out, which can move the gradients at and beside Au. In our tests it moved some heavy elements' by next to nothing, and Bi's in Bi₂Se₃ by over half."], "caution": "Some of these results are doubtful; see the notes after them.", "values": {"sites": {"Sr1": {"Vzz_1e21_V_per_m2": 3.72, "asymmetry": 0.78, "isotope": "87Sr", "quadrupole_coupling_size_MHz": 27.5, "highest_NQR_line_MHz": 4.34}, "Sr2": {"Vzz_1e21_V_per_m2": -3.28, "asymmetry": 0.67, "isotope": "87Sr", "quadrupole_coupling_size_MHz": 24.2, "highest_NQR_line_MHz": 3.88}, "Ca1": {"Vzz_1e21_V_per_m2": -1.49, "asymmetry": 0.78, "isotope": "43Ca", "quadrupole_coupling_size_MHz": 1.47, "highest_NQR_line_MHz": 0.294}, "Ca2": {"Vzz_1e21_V_per_m2": 1.45, "asymmetry": 0.31, "isotope": "43Ca", "quadrupole_coupling_size_MHz": 1.43, "highest_NQR_line_MHz": 0.304}, "Au1": {"Vzz_1e21_V_per_m2": 5.67, "asymmetry": 0.48, "Vzz_axis": "along a", "isotope": "197Au", "quadrupole_coupling_size_MHz": 75.0, "highest_NQR_line_MHz": 38.9}, "Au2": {"Vzz_1e21_V_per_m2": 5.45, "asymmetry": 0.96, "Vzz_axis": "along b", "isotope": "197Au", "quadrupole_coupling_size_MHz": 72.1, "highest_NQR_line_MHz": 41.3}, "Au3": {"Vzz_1e21_V_per_m2": -10.3, "asymmetry": 0.49, "Vzz_axis": "at 26° to its shortest bond (to Au)", "isotope": "197Au", "quadrupole_coupling_size_MHz": 136, "highest_NQR_line_MHz": 70.6}}}, "structure": {"cell": {"a": 4.45, "b": 11.527, "c": 11.587}, "sites": [["Sr", "2a", 0, 0, 0], ["Sr", "4d", 0, 0.1635, 0.3409], ["Ca", "2a", 0, 0, 0.6755], ["Ca", "4e", 0.5, 0.2467, 0.5915], ["Au", "2b", 0.5, 0, 0.2054], ["Au", "2b", 0.5, 0, 0.4827], ["Au", "4e", 0.5, 0.1292, 0.835]], "relaxed_in": "r²SCAN", "starting_structure": "a calculated one from the Alexandria database"}, "ground_state": {"method": "r²SCAN", "program": "dft", "energy_above_hull_meV_per_atom": 23, "magnetic_order": "none"}, "notes_on_the_results": {"notes": ["By Löwdin's projections in the DFT code, Au1's d orbitals hold 9.71 electrons, and dxy + dx²−y² − (dxz + dyz)/2 − dz² is 0.00, with z along the axis of Vzz; Au2's d orbitals hold 9.71 electrons, and dxy + dx²−y² − (dxz + dyz)/2 − dz² is +0.01, with z along the axis of Vzz; Au3's d orbitals hold 9.71 electrons, and dxy + dx²−y² − (dxz + dyz)/2 − dz² is 0.00, with z along the axis of Vzz. These counts move charge from anions to cations, so they compare only between sites with like neighbours, and to about 0.03 electron. A positive imbalance makes Vzz more positive, but uneven p orbitals, which aren't counted, often outweigh it.", "The gradient at Au1, Au2 and Au3 is less sure than the known error says. Those of linear gold(I) were 11 to 38% too small, and those of square-planar gold(III) up to 1.9 mm/s off, most of all where the measured one is near zero.", "At Sr1, Sr2, Ca1 and Ca2, a coarser mesh of k-points may change the gradient by up to a quarter, or by 0.04 × 10²¹ V/m² where it is small.", "Where the asymmetry is near 1, Vzz's sign and axis say little."]}, "run_times": {"this_property": ["r²SCAN single point with electric field gradients (10 atoms, 1,300 k-points): 6.8 min on 4 vCPUs (Intel Xeon).", "r²SCAN single point with electric field gradients on a coarser k-mesh as a check (10 atoms, 640 k-points): 3.6 min on 4 vCPUs (Intel Xeon).", "r²SCAN single point (10 atoms, 288 k-points): 66 s on 4 vCPUs (AMD EPYC).", "Together these used 46 vCPU-minutes."]}}